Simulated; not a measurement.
{"formula": "Ga2TaNb2S6", "space_group": "R32", "property": "plasma frequency and Fermi velocity", "method": {"name": "r²SCAN+rVV10", "program": "The DFT code and BoltzTraP2 26.3.1", "known_error": "In our tests on 28 metals, its plasma frequencies missed the measured ones by 13% in the median and were mostly too high, most of all in the magnets Fe and FeSn, at 1.7 and 2.6 times the measured."}, "notes": ["BoltzTraP2 interpolated the bands from 786 irreducible k-points. The sums over the Fermi surface are at 300 K, without spin–orbit coupling. The plasma frequency is Drude's, unscreened. All electrons are taken to have one mean free path λ, which isn't calculated. Correlations that make electrons heavier are left out."], "values": {"plasma_frequency_eV": 2.24, "rms_fermi_velocity_1e5_m_per_s": 3.99, "resistivity_times_mean_free_path_1e-16_ohm_m2": 40.4, "lowest_plasma_frequency_eV": 0.41, "highest_plasma_frequency_eV": 2.73, "resistivity_times_mean_free_path_along_best_axis_1e-16_ohm_m2": 27.3, "resistivity_times_mean_free_path_along_worst_axis_1e-16_ohm_m2": null}, "structure": {"cell": {"a": 5.774, "c": 23.482}, "sites": [["Ga", "6c", 0, 0, 0.1431], ["Ta", "3a", 0, 0, 0], ["Nb", "6c", 0, 0, 0.3333], ["S", "18f", 0.0003, 0.3327, 0.0665]], "relaxed_in": "r²SCAN+rVV10", "starting_structure": "a calculated one, made by putting other elements into a structure from the Materials Project or the Crystallography Open Database and relaxing it with the learned potential PET-OMat"}, "ground_state": {"method": "r²SCAN+rVV10", "program": "dft", "energy_above_hull_meV_per_atom": 81, "magnetic_order": "none"}, "notes_on_the_results": {"notes": ["The plasma frequency is 2.73 eV in the ab plane and 0.41 along c, with a root mean square of 2.24. On their own k-mesh, these sums have 0.25 states per eV and atom at the Fermi level.", "The resistivity times λ is 27.3 × 10⁻¹⁶ Ω m² in the ab plane and 1100 along c, with a harmonic mean of 40.4. A product of over 999 isn't given as a value, since it is only rough, and the k-mesh's noise can make it far too low."]}, "run_times": {"this_property": ["r²SCAN+rVV10 single point with band energies, 5 runs (11 atoms, 196 k-points): from 11 s (bands at 40 k-points) to 46 s (bands at 786 k-points) on 16 vCPUs (AMD EPYC), summing to 2.1 min.", "BoltzTraP2, band interpolation and Boltzmann transport, 3 runs (11 atoms, 4 bands): from 3 s (40 irreducible k-points) to 8 s (786 irreducible k-points) on 4 vCPUs (AMD EPYC), summing to 14 s.", "Together these used 35 vCPU-minutes."]}}